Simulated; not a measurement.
{"material": "amorphous SiO₂/largely crystalline HfO₂ with an oxide layer of 75% Lu and 25% Ge", "family": "dipole layers between amorphous silica and largely crystalline hafnia", "design": {"dopant": "Ge", "codopant": "Lu", "share": 75}, "added_cations_1e14_per_cm2": {"Ge": 1.81, "Lu": 5.44}, "method": "Learned potentials made this structure. NEP89 quenched the two films, and PET-MAD relaxed them, and then, with every mass set to 25 u, melted the middle of the stack at 5000 K, held it at 3200 K for 4.5 ps, cooled it to 1400 K in 9 ps and then to 100 K, and relaxed it. r²SCAN at 500 eV (PAW, Γ point, dipole correction) then relaxed it for up to 12 steps, towards 0.12 eV/Å. Atoms tagged 0 stayed where the potentials put them, and those tagged 2 moved as one body. The undoped stacks' and crystalline oxides' values were calculated beforehand in the DFT code, with the same PAW files. A threshold shift is the vacuum step of a blank, which is the same stack with a layer of HfO₂, less this stack's.", "check_against_measurements": "This method missed its check: for six elements, differences between mean shifts were 0.32 V off, where 0.25 was allowed and predicting no change gives 0.44. That supports a large change's direction, and not its size. The other quantities are unchecked. No measured shift was compared for Ge. No measured shift was compared for Lu.", "limits": "There is no silicon channel, gate metal or fixed charge, and the layer was put at the interface by hand. The potentials have no explicit long-range electrostatics. PET-MAD's energies favour large dipoles more than r²SCAN's do, so it probably exaggerates differences between layers. The slab's free faces can set its gap. The melt's height is fixed by an assumed volume for each oxide, which the added thickness mostly repeats.", "note": "This is one small glass. Its step scatters from glass to glass by 0.6 to 1.2 V, depending on the layer, so only the mean of many is a prediction. A state's shares are as the DFT code divides it among the atoms, and another division would give other shares.", "zero_of_the_shifts": "The blank only adds HfO₂ to HfO₂, which should shift nothing, yet its vacuum step lies 0.26 ± 0.05 V from that of the stack with no layer, for an unknown cause. So the zero of these shifts is unsure by about that much, and those from the blank were mostly more negative than the measured ones. This layer's mean shift is negative from the blank and positive from the stack with no layer, so the calculation doesn't show which way it moves a threshold.", "threshold_shift_of_all_cells_V": {"mean": -0.256, "standard_error": 0.082, "cells": 127, "mean_from_the_stack_with_no_layer": 0.015}, "r2SCAN": {"vacuum_step_hafnia_less_silica_eV": -1.269, "slab_gap_eV": 3.775, "highest_filled_state_shares": {"O": 0.92, "Si": 0.0, "Hf": 0.03, "Lu": 0.05, "Ge": 0.0}, "lowest_empty_state_shares": {"O": 0.42, "Si": 0.01, "Hf": 0.53, "Lu": 0.02, "Ge": 0.03}, "threshold_shift_V": -0.007, "largest_force_left_eV_per_angstrom": 0.1, "dopants": {"Ge": {"effective_coordination_number": 3.92, "oxygen_bond_angstrom": 1.754, "share_of_its_oxygens_on_Si": 0.57, "share_of_its_oxygens_on_Hf": 0.57}, "Lu": {"effective_coordination_number": 5.6, "oxygen_bond_angstrom": 2.224, "share_of_its_oxygens_on_Si": 0.24, "share_of_its_oxygens_on_Hf": 0.76}}, "Si_O_Si_bridges": 41, "oxygens_on_one_Si": 14, "O_O_bonds": 0}, "structure_from_the_learned_potentials": {"cell_angstrom": [10.5, 10.5, 29.0], "elements": "O O O O O O Si O Si Si Si O O O O O Si Si Si O O O O O O Si Si Si O O O Si O O O O Si O O O O Si O O O O Si Si O O Si Si O O Si O O O O O Si Si Si Si O O O Si O O O Si O O Hf O O Hf Hf Hf O O O Hf O O O O Hf O O O Hf O O Hf O O O O Hf O Hf O O Hf O O O O O O Hf Hf Hf O Hf Hf O O O Hf Hf O Hf O O O Hf O Hf O O O O O O O O Hf Hf O O Hf Lu O Ge O O O Lu O O O O Lu O Lu O Ge Lu O O O Lu", "tags": "010001100100101110101101100111011110100001101111011100001100000110101010222211121121122122122121222111221222211122111111122211121211212121222211111111111111111111111", "positions_angstrom": [[2.609, 7.785, 8.205], [7.363, 5.108, 11.083], [5.663, 5.964, 8.422], [4.306, 8.141, 6.257], [8.296, 1.01, 6.094], [8.667, 4.296, 17.555], [7.829, 0.64, 11.193], [8.242, 5.737, 7.417], [5.286, 4.387, 8.356], [1.666, 8.762, 13.838], [10.488, 8.053, 6.371], [6.395, 3.799, 7.347], [0.156, 4.115, 10.388], [2.153, 3.563, 5.637], [5.227, 3.758, 9.832], [10.335, 10.133, 20.235], [0.205, 4.045, 12.022], [8.825, 5.439, 5.931], [1.26, 8.085, 9.059], [3.838, 4.085, 7.694], [4.362, 1.326, 9.838], [1.22, 7.026, 10.286], [0.274, 1.742, 5.927], [7.642, 2.306, 10.975], [3.283, 8.693, 13.611], [6.728, 1.001, 6.424], [0.624, 3.317, 6.171], [4.236, 9.041, 14.895], [7.643, 7.151, 9.667], [9.303, 0.255, 10.598], [6.477, 1.127, 8.052], [5.55, 0.392, 9.166], [1.338, 7.55, 14.871], [6.597, 10.486, 10.33], [4.624, 2.776, 14.932], [6.797, 8.0, 7.441], [1.072, 3.269, 9.306], [1.538, 8.068, 5.853], [9.853, 0.628, 8.121], [2.889, 5.972, 6.182], [6.051, 10.086, 6.0], [0.432, 6.979, 11.696], [0.877, 1.719, 9.701], [4.785, 4.361, 5.277], [5.244, 10.234, 14.536], [2.614, 3.441, 9.851], [4.018, 2.825, 10.398], [0.013, 0.371, 9.548], [9.567, 6.902, 5.633], [9.372, 6.826, 11.488], [4.138, 6.488, 18.405], [7.773, 6.733, 11.226], [9.976, 4.324, 5.601], [4.895, 9.647, 8.322], [7.15, 6.618, 8.234], [6.222, 2.207, 5.44], [0.861, 8.304, 12.494], [1.035, 9.604, 9.612], [7.487, 4.775, 5.168], [0.604, 3.731, 7.726], [3.409, 4.463, 6.16], [5.507, 8.925, 7.003], [6.265, 3.812, 5.726], [7.65, 3.695, 11.751], [5.361, 7.783, 15.028], [0.049, 7.833, 8.023], [9.089, 3.88, 12.575], [2.859, 7.511, 6.622], [7.038, 7.533, 12.369], [9.984, 9.557, 6.022], [6.824, 5.474, 15.643], [9.77, 0.587, 6.514], [8.877, 3.556, 21.818], [1.884, 8.807, 21.825], [7.127, 10.22, 22.303], [3.627, 1.161, 23.832], [10.332, 0.836, 16.229], [1.745, 9.184, 19.627], [8.129, 4.073, 14.678], [5.379, 2.308, 23.406], [7.484, 2.642, 15.896], [5.443, 0.154, 17.932], [3.632, 8.852, 23.783], [3.27, 3.548, 16.65], [4.557, 5.319, 13.885], [1.88, 6.085, 22.015], [7.13, 6.411, 23.827], [8.672, 8.18, 15.355], [7.129, 4.97, 22.302], [1.88, 3.557, 21.821], [3.798, 2.482, 20.017], [5.382, 3.554, 21.819], [3.628, 10.22, 22.307], [6.993, 4.964, 20.209], [8.879, 8.805, 21.821], [8.736, 4.324, 19.558], [0.13, 6.411, 23.83], [5.378, 0.833, 22.018], [7.129, 1.162, 23.828], [1.286, 10.235, 14.384], [9.178, 2.37, 16.978], [9.252, 5.692, 14.766], [8.878, 2.308, 23.403], [3.63, 3.603, 23.777], [2.65, 7.182, 18.659], [1.881, 7.556, 23.407], [1.879, 0.835, 22.017], [0.128, 1.163, 23.83], [3.631, 6.409, 23.828], [3.66, 9.691, 20.162], [0.216, 4.687, 20.185], [9.928, 3.23, 15.231], [0.129, 10.222, 22.306], [3.629, 4.97, 22.302], [9.23, 8.318, 19.635], [8.093, 8.446, 17.988], [5.372, 3.477, 19.542], [0.729, 5.709, 15.012], [9.939, 2.471, 19.034], [8.348, 0.711, 17.912], [2.069, 4.256, 15.147], [5.38, 7.557, 23.403], [1.879, 2.308, 23.405], [0.128, 8.853, 23.781], [5.476, 9.42, 19.331], [7.331, 9.984, 20.183], [9.164, 6.346, 18.989], [8.879, 0.832, 22.015], [0.924, 5.962, 18.769], [5.377, 8.805, 21.819], [8.997, 9.679, 16.598], [7.293, 2.532, 19.686], [5.38, 6.082, 22.013], [0.534, 7.539, 20.062], [7.127, 8.854, 23.778], [4.173, 5.804, 16.8], [7.129, 3.604, 23.78], [5.275, 7.613, 18.514], [0.126, 3.604, 23.777], [0.129, 4.972, 22.303], [8.88, 7.557, 23.406], [8.88, 6.084, 22.016], [4.294, 5.26, 19.446], [8.626, 1.109, 19.79], [1.788, 2.548, 19.688], [2.009, 4.152, 18.168], [5.219, 6.077, 15.34], [1.009, 2.876, 12.686], [1.855, 0.523, 18.794], [0.761, 5.553, 12.562], [5.856, 1.172, 16.135], [3.414, 9.219, 16.242], [0.261, 6.058, 16.908], [0.241, 8.996, 17.921], [6.684, 3.608, 13.129], [1.745, 10.348, 16.766], [7.764, 0.192, 12.699], [8.538, 6.518, 16.798], [7.57, 0.011, 15.566], [4.858, 3.625, 13.472], [7.17, 9.1, 13.934], [2.448, 1.812, 16.264], [5.022, 3.112, 17.583], [4.117, 2.975, 12.033], [1.058, 1.968, 14.584]]}, "structure_after_r2SCAN": {"cell_angstrom": [10.5, 10.5, 29.0], "elements": "O O O O O O Si O Si Si Si O O O O O Si Si Si O O O O O O Si Si Si O O O Si O O O O Si O O O O Si O O O O Si Si O O Si Si O O Si O O O O O Si Si Si Si O O O Si O O O Si O O Hf O O Hf Hf Hf O O O Hf O O O O Hf O O O Hf O O Hf O O O O Hf O Hf O O Hf O O O O O O Hf Hf Hf O Hf Hf O O O Hf Hf O Hf O O O Hf O Hf O O O O O O O O Hf Hf O O Hf Lu O Ge O O O Lu O O O O Lu O Lu O Ge Lu O O O Lu", "tags": "010001100100101110101101100111011110100001101111011100001100000110101010222211121121122122122121222111221222211122111111122211121211212121222211111111111111111111111", "positions_angstrom": [[2.609, 7.785, 8.205], [7.486, 4.954, 10.98], [5.663, 5.964, 8.422], [4.306, 8.141, 6.257], [8.296, 1.01, 6.094], [8.86, 3.919, 17.43], [7.862, 0.521, 11.145], [8.242, 5.737, 7.417], [5.286, 4.387, 8.356], [1.873, 8.443, 13.757], [10.488, 8.053, 6.371], [6.395, 3.799, 7.347], [0.136, 3.971, 10.343], [2.153, 3.563, 5.637], [5.234, 3.737, 9.823], [10.549, 9.731, 20.123], [0.258, 3.84, 11.959], [8.825, 5.439, 5.931], [1.262, 8.024, 9.061], [3.838, 4.085, 7.694], [4.389, 1.292, 9.815], [1.24, 6.874, 10.201], [0.274, 1.742, 5.927], [7.667, 2.174, 10.895], [3.485, 8.306, 13.544], [6.728, 1.001, 6.424], [0.624, 3.317, 6.171], [4.388, 8.702, 14.851], [7.688, 7.101, 9.661], [9.361, 0.188, 10.587], [6.477, 1.127, 8.052], [5.573, 0.365, 9.16], [1.494, 7.227, 14.768], [6.634, 10.38, 10.278], [4.786, 2.518, 14.838], [6.797, 8.0, 7.441], [1.102, 3.197, 9.264], [1.538, 8.068, 5.853], [9.853, 0.628, 8.121], [2.889, 5.972, 6.182], [6.051, 10.086, 6.0], [0.51, 6.771, 11.64], [0.979, 1.63, 9.627], [4.785, 4.361, 5.277], [5.338, 9.945, 14.495], [2.63, 3.413, 9.831], [4.031, 2.782, 10.365], [0.056, 0.315, 9.523], [9.567, 6.902, 5.633], [9.443, 6.679, 11.473], [4.342, 6.099, 18.308], [7.854, 6.576, 11.18], [9.976, 4.324, 5.601], [4.895, 9.647, 8.322], [7.15, 6.618, 8.234], [6.222, 2.207, 5.44], [1.019, 8.069, 12.425], [1.053, 9.533, 9.631], [7.487, 4.775, 5.168], [0.604, 3.731, 7.726], [3.409, 4.463, 6.16], [5.507, 8.925, 7.003], [6.265, 3.812, 5.726], [7.721, 3.551, 11.677], [5.568, 7.506, 15.016], [0.049, 7.833, 8.023], [9.159, 3.679, 12.513], [2.859, 7.511, 6.622], [7.09, 7.311, 12.338], [9.984, 9.557, 6.022], [6.998, 5.144, 15.588], [9.77, 0.587, 6.514], [9.094, 3.1, 21.696], [2.101, 8.351, 21.703], [7.345, 9.764, 22.182], [3.845, 0.705, 23.71], [10.49, 0.461, 16.058], [1.978, 8.77, 19.512], [8.289, 3.748, 14.602], [5.596, 1.852, 23.284], [7.644, 2.303, 15.794], [5.648, -0.244, 17.836], [3.85, 8.396, 23.662], [3.446, 3.199, 16.544], [4.695, 5.116, 13.842], [2.098, 5.629, 21.894], [7.347, 5.955, 23.706], [8.802, 7.844, 15.21], [7.346, 4.514, 22.18], [2.097, 3.101, 21.699], [3.993, 2.1, 19.91], [5.599, 3.098, 21.697], [3.846, 9.764, 22.185], [7.199, 4.545, 20.094], [9.096, 8.349, 21.7], [8.945, 3.942, 19.425], [0.348, 5.955, 23.708], [5.595, 0.377, 21.896], [7.347, 0.706, 23.706], [1.553, 9.936, 14.28], [9.337, 1.982, 16.848], [9.447, 5.332, 14.717], [9.095, 1.852, 23.281], [3.848, 3.147, 23.656], [2.86, 6.786, 18.57], [2.099, 7.1, 23.286], [2.097, 0.379, 21.895], [0.346, 0.707, 23.708], [3.848, 5.953, 23.706], [3.886, 9.266, 20.048], [0.429, 4.276, 20.072], [10.087, 2.874, 15.126], [0.346, 9.766, 22.184], [3.847, 4.514, 22.18], [9.452, 7.947, 19.493], [8.279, 8.052, 17.862], [5.578, 3.064, 19.416], [0.925, 5.377, 14.914], [10.128, 2.091, 18.908], [8.569, 0.322, 17.82], [2.25, 3.9, 15.021], [5.597, 7.101, 23.282], [2.097, 1.852, 23.284], [0.346, 8.397, 23.659], [5.701, 9.014, 19.218], [7.561, 9.566, 20.058], [9.372, 5.954, 18.882], [9.096, 0.376, 21.894], [1.127, 5.568, 18.668], [5.595, 8.349, 21.697], [9.144, 9.309, 16.471], [7.486, 2.126, 19.544], [5.597, 5.626, 21.891], [0.742, 7.148, 19.936], [7.344, 8.398, 23.656], [4.353, 5.445, 16.713], [7.347, 3.148, 23.658], [5.486, 7.215, 18.397], [0.344, 3.148, 23.655], [0.346, 4.516, 22.181], [9.097, 7.101, 23.285], [9.097, 5.628, 21.894], [4.52, 4.86, 19.328], [8.836, 0.725, 19.69], [1.982, 2.145, 19.572], [2.213, 3.783, 18.076], [5.414, 5.8, 15.295], [1.062, 2.651, 12.584], [2.059, 0.119, 18.7], [0.844, 5.336, 12.486], [5.996, 0.873, 16.068], [3.533, 8.817, 16.183], [0.485, 5.714, 16.81], [0.406, 8.626, 17.803], [6.77, 3.443, 13.054], [1.876, 10.0, 16.662], [7.782, 0.043, 12.642], [8.741, 6.164, 16.696], [7.72, -0.293, 15.497], [4.955, 3.433, 13.408], [7.278, 8.869, 13.853], [2.606, 1.472, 16.186], [5.199, 2.693, 17.459], [4.131, 2.86, 11.996], [1.243, 1.667, 14.463]]}, "run_times": ["melt and quench of 2 cells with the learned potential PET-MAD, 64 runs (165 atoms): 2,014 to 6,081 s each on 4 vCPUs (AMD EPYC, Intel Xeon).", "r²SCAN relaxation, 128 runs (165 atoms): 111 to 1,196 s each on 16 vCPUs (AMD EPYC, Intel Xeon).", "HSE06 single point, 4 runs (165 atoms): 721 to 975 s each on 16 vCPUs (AMD EPYC, Intel Xeon)."]}